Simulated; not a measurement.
{"formula": "Yb5Pt3", "space_group": "P6_3/mcm", "property": "orbital make-up of the electronic states", "method": {"name": "r²SCAN, with Löwdin's projections of the states", "program": "our DFT code", "known_error": "In our tests on 61 crystals, our DFT code and VASP agreed within 0.05 eV on a centre and 1 point on a share nine times in ten, but another choice of orbitals often changes a share by 10 to 60% of itself, and typically moves a centre by 0.1 eV, or by 0.3 for an early metal's d and 0.7 for a metal's p."}, "notes": ["Our DFT code projects the states on free atoms' orbitals, made orthogonal by Löwdin's method, and our own script averages over energy, so counts and shares are approximate.", "A shell's centre is the mean energy of the middle 80% of its filled states, over all its element's atoms, and its marks are the means around their 10% and 90% points. Its count includes its share of the bonds, so a formally empty shell has one too.", "Energies are from the Fermi level, and states are counted down to −12 eV, or −17 for Yb 5d. A shell may have gaps between its marks, so its centre is a mean and needn't be a level. Weight in a distant band can pull a mark far out, and the centre too.", "Densities of states are of both spins, and are converged to about 5%, except beside narrow peaks and in dips. Those at the Fermi level are averaged over about 0.1 eV, so beside a steep edge they take in its tail.", "The rest of the states lies in shells that aren't named, such as most elements' outer s, or in no orbital, as between the atoms. Most metals' empty p shells aren't projected on, so their neighbours' counts and shares take in part of that weight.", "The d shell of Yb is wide enough to take in part of the neighbours' states, so its weight in the filled states and at the Fermi level can be too high.", "These states are calculated without spin–orbit coupling, which would split Pt 5d and Yb 4f.", "The remaining notes are on the crystal's structure and ground state.", "r²SCAN binds trivalent Yb too weakly, by about 0.6 eV for each Yb atom beyond its usual error, and divalent YbCl₂ by 0.4, in our tests against measurement. It also puts Yb's filled 4f levels too high, which narrows the gap of a compound of divalent Yb or closes it."], "caution": "The crystal's structure or ground state is in some doubt; see the notes after the results.", "values": {"filled_shells": {"Yb 5d": {"electrons_per_atom": 1.7, "centre_eV": -2.72, "lower_mark_eV": -4.6, "upper_mark_eV": -0.5}, "Yb 4f": {"electrons_per_atom": 13.7, "centre_eV": -0.26, "lower_mark_eV": -0.4, "upper_mark_eV": -0.2}, "Pt 5d": {"electrons_per_atom": 9.0, "centre_eV": -3.36, "lower_mark_eV": -4.0, "upper_mark_eV": -2.5}}, "states_at_the_fermi_level_per_eV_per_atom": 1.0, "mean_states_per_eV_per_atom_in_ranges_from_the_fermi_level": {"−1.5 to 0 eV": 6.09, "−0.3 to 0 eV": 20.65, "0 to 0.3 eV": 0.58, "0 to 1.5 eV": 0.76}, "shares_at_the_fermi_level_percent": {"Yb 4f": 80, "Yb 5d": 11, "Pt 5d": 4, "the rest": 5}, "states_at_the_fermi_level_per_eV_per_atom_of_its_element": {"Yb 5d": 0.18, "Yb 4f": 1.28, "Pt 5d": 0.1}}, "structure": {"cell": {"a": 8.37, "c": 6.214}, "sites": [["Yb", "4d", "1/3", "2/3", 0], ["Yb", "6g", 0.2631, 0, 0.25], ["Pt", "6g", 0.6131, 0, 0.25]], "relaxed_in": "r²SCAN", "starting_structure": "a calculated one from the Materials Project"}, "ground_state": {"method": "r²SCAN", "program": "our DFT code", "energy_above_hull_meV_per_atom": 3, "magnetic_order": "none", "kind_of_order_is_decided_in_this_method": false}, "notes_on_the_results": {"notes": ["Within 1.5 eV of the Fermi level the density of states, per eV and atom and averaged over about 0.1 eV, is highest (33.44) at −0.25 eV. It stays above half of that from −0.38 to −0.12 eV. Within 1.5 eV of the Fermi level it is lowest (0.25) at the lower end of that range.", "The remaining notes are on the crystal's structure and ground state.", "Learned potentials relaxed some other structures of this formula and put them higher, and DFT didn't calculate them, so one may still be lower.", "The magnetic order is undecided, since the lowest states are too close to rank with confidence.", "Spin–orbit coupling takes the ground state's density of states at the Fermi level from 1.00 to 6.07 per eV per atom. So large a change may come from a sharp peak, and is then unreliable."]}, "run_times": {"this_property": ["Our DFT code, r²SCAN single point with density of states (16 atoms, 150 k-points, 891-point k-mesh for the density of states): 57 s on 16 vCPUs (AMD EPYC)."]}}